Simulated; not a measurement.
{"formula": "Pb5Ge3O11", "space_group": "P-6", "property": "refractive index and optical absorption", "method": {"name": "r²SCAN by independent particles, moved to HSE06's gap, without excitons, local fields, phonons or spin–orbit coupling", "program": "dft", "known_error": "In our tests on 54 crystals with direct gaps over 1.2 eV, it missed the refractive index measured below the gap by 3% on average, while Abbe numbers were about a quarter too high, and absorption near the edge was often only half the measured."}, "notes": ["If p, d or f levels of Pb form a band edge, spin–orbit coupling mixes them, which can brighten a weak or forbidden transition, though not one that parity forbids, and can shrink the spread between polarisations.", "The onsets share the error of HSE06's gap. In our tests on 31 oxides and halides of Zn, Cd, Ga, In, Ge, Sn or Sb, HSE06's gap was nearly always narrower than the measured one, by 0.55 eV on average.", "The remaining notes are on the crystal's structure and ground state.", "The gap in r²SCAN is typically 20 to 30% too narrow, by our tests.", "With spin–orbit coupling a gap in r²SCAN is usually too narrow, so it needn't be nearer the real one than the gap without."], "caution": "Some of these results are doubtful; see the notes after them.", "structure": {"cell": {"a": 10.246, "c": 10.697}, "sites": [["Pb", "1a", 0, 0, 0], ["Pb", "1c", "1/3", "2/3", 0], ["Pb", "2g", 0, 0, 0.3256], ["Pb", "2h", "1/3", "2/3", 0.3385], ["Pb", "3k", 0.4116, 0.0797, 0.5], ["Pb", "6l", 0.4049, 0.3332, 0.183], ["Ge", "3k", 0.0507, 0.724, 0.5], ["Ge", "6l", 0.0601, 0.3486, 0.1526], ["O", "3j", 0.0236, 0.4015, 0], ["O", "3k", 0.08, 0.2494, 0.5], ["O", "3k", 0.1482, 0.6237, 0.5], ["O", "6l", 0.1795, 0.0248, 0.1656], ["O", "6l", 0.1827, 0.7412, 0.1598], ["O", "6l", 0.3239, 0.2492, 0.3736], ["O", "6l", 0.4327, 0.0088, 0.2635]], "relaxed_in": "r²SCAN", "starting_structure": "a calculated one from the Materials Project"}, "values": {"refractive_index_at_long_wavelengths": 2.06, "electronic_permittivity": 4.24, "refractive_index_at_589_nm": 2.13, "refractive_index_at_589_nm_by_polarisation": {"across c": 2.12, "along c": 2.14}, "birefringence_at_long_wavelengths": 0.013, "birefringence_at_589_nm": 0.013, "abbe_number": 21, "onset_of_direct_absorption_at_1_per_μm_eV": 3.46, "onset_above_band_gap_eV": 0.07, "onset_of_direct_absorption_at_10_per_μm_eV": 4.64, "direct_absorption_at_589_nm_per_μm": 0, "efficiency_of_an_ideal_solar_cell_0.5_μm_thick_by_direct_absorption_percent": 1.0}, "measured": ["Measured on Pb5Ge3O11 (P3): refractive index 2.142 (mean index).", "Measured on Pb5Ge3O11 (P3): refractive index 2.116 (single crystal, at 633 nm, in the basal plane).", "Measured on Ge3Pb5O11 (P3): refractive index 2.12 (at 632.8 nm, in the basal plane)."], "ground_state": {"method": "r²SCAN", "program": "dft", "energy_above_hull_meV_per_atom": 1, "magnetic_order": "none"}, "notes_on_the_results": {"notes": ["Every transition is moved up by 0.69 eV, which makes the least direct gap 3.46 eV, as in HSE06. The band gap in HSE06 is 3.39 eV, and without phonons nothing is absorbed between the two.", "The transition across r²SCAN's least direct gap, at M, is weak: its Kane energy 2|p|²/m is 0.08 eV, as a mean over polarisations (0.12 across c and 0.00 along c). The first transition at that point whose mean Kane energy is 1 eV or more lies 1.31 eV higher.", "Some polarisation reaches 1 per μm at 3.46 eV, and at 4.02 eV all of them do, a spread of 0.56 eV. By axis, it is first reached at 3.46 eV across c and 4.02 eV along c. In between, the strongest absorption falls back to 1.1 per μm, at 3.62 eV.", "Up to 10 eV, the mean ε₂, smoothed by 0.1 eV, has a peak of 5.6 at 6.5 eV.", "Spin–orbit coupling, which is left out, narrows the least direct gap by 0.17 eV, and may move the onsets by as much.", "The remaining notes are on the crystal's structure and ground state.", "The ground state's band edges weren't searched for again with spin–orbit coupling, so its gap with that may be too wide."]}, "run_times": {"this_property": ["HSE06 single point with band energies (57 atoms, 2×2×2 k-mesh, bands at 2 k-points): 68 s on 32 vCPUs (Intel Xeon).", "r²SCAN single point with independent-particle optics (57 atoms, 3×3×3 k-mesh, 461 bands, k·p interpolation between the k-points): 2.5 min on 16 vCPUs (Intel Xeon).", "r²SCAN single point with independent-particle optics (57 atoms, 3×3×3 k-mesh, 1 k-point for the optics, 95 empty bands): 68 s on 16 vCPUs (Intel Xeon).", "Together these used 94 vCPU-minutes."]}}